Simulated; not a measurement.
{"formula": "MgMn2Au8", "space_group": "C2/m", "property": "Bader charges", "method": {"name": "r²SCAN, with Bader's analysis of the density", "program": "our DFT code", "known_error": "In our tests on over 100 crystals, our DFT code's and VASP's mean charges of an element differed by 0.01 e in the median, and by about 0.3 e at most, in perchlorates, where our DFT code's match a calculation with all the electrons."}, "notes": ["Sites are numbered by element in the order of the structure's list, and are given only where an element's atoms differ by 0.05 e or more.", "A Bader charge is not an oxidation state: in a salt it's usually smaller, and in an alloy it also counts how the atoms share the space.", "Our own script averages the atoms' charges, and gives any maximum of the density on a bond between two like atoms of a non-metal or metalloid to those atoms.", "Electrons between the atoms, as in an electride, count as an atom's unless the density has a maximum there.", "The values leave out spin–orbit coupling.", "The remaining notes are on the crystal's structure and ground state.", "r²SCAN can give a metal moments that are too large, or that the real one lacks, and can choose the wrong order."], "caution": "The crystal's structure or ground state is in some doubt; see the notes after the results.", "structure": {"cell": {"a": 14.651, "b": 4.089, "c": 6.555, "beta": 107.27}, "sites": [["Mg", "2a", 0, 0, 0], ["Mn", "4i", 0.2764, 0, 0.3563], ["Au", "4i", 0.0997, 0, 0.451], ["Au", "4i", 0.1804, 0, 0.9109], ["Au", "4i", 0.3591, 0, 0.8091], ["Au", "4i", 0.4558, 0, 0.272]], "relaxed_in": "r²SCAN", "starting_structure": "a calculated one from the Alexandria database"}, "values": {"mean_charges_e": {"Mg": 1.65, "Mn": 1.02, "Au": -0.46}, "charges_of_unlike_sites_e": {"Au1": -0.49, "Au2": -0.41, "Au3": -0.55, "Au4": -0.39}, "mean_basin_volumes_Å3": {"Mg": 5.6, "Mn": 11.2, "Au": 19.9}}, "ground_state": {"method": "r²SCAN", "program": "our DFT code", "energy_above_hull_meV_per_atom": 20, "magnetic_order": "antiferromagnetic"}, "notes_on_the_results": {"notes": ["The remaining notes are on the crystal's structure and ground state.", "Against the structure on which the magnetic orders were first compared, the lowest one's relaxation strains the crystal by up to 1.1% and shifts atoms by up to 0.05 Å."]}, "run_times": {"this_property": ["Our DFT code, r²SCAN single point with Bader charges (11 atoms, 576 k-points, spin-polarised): 1.8 min on 16 vCPUs (AMD EPYC)."]}}